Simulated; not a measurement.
{"material": "amorphous Dy₀.₉Al₀.₁O₀.₉₁N₀.₃₉ on GaN", "family": "amorphous insulators on GaN and silicon carbide", "design": {"channel": "GaN", "host": "Dy", "guest": "Al", "share": 0.1, "nitrogen": 0.3}, "what": "one periodic stack of amorphous Dy₀.₉Al₀.₁O₀.₉₁N₀.₃₉ and GaN(0001), with two interfaces", "formula": "Al5Dy42Ga120H18N141O48", "method": "Quenched from the melt with the learned potential PET-MAD, and partly relaxed in r²SCAN (our DFT code) with the channel's inner planes held. The barriers use this stack's line-up, HSE06 edges for the channel, and dielectric-dependent PBE0 edges for the vibrating glass. The channel is two mirrored halves, whose backs are capped with hydrogen and face each other across a gap.", "check_against_measurements": {"summary": "Barriers for holes were compared with 18 photoemission values from three groups, mostly of simple oxides on GaN. A change of insulator within one group's values was 0.63 eV off, against 1.03 eV for predicting no change, but among the metal oxides alone it was hardly better than predicting no change. Barriers for electrons failed the same check (1.6 eV off, no better than no change), and oxynitrides, the interface's own dipole and the other properties are unchecked.", "properties": {"barrier for holes": {"bar": "missed, with an error in a change of 0.63 eV, where 0.5 was allowed and predicting no change gives 1.03", "least_change_taken_as_resolved": "0.65 eV"}}, "failed": {"barrier for electrons": "an error in a change of 1.63 eV, against a bar of 0.50 and 1.60 for predicting no change"}}, "known_limit": "Against 12 measured cases on GaN and SiC, ten of this method's conduction edges were within about 0.8 eV, as often high as low. MgO's was about 3 eV too low, and that of an oxide of Al and Ti 1.5 eV too high. So a change in the barrier for electrons between insulators was no better than predicting none. Where our DFT code holds a lanthanide's 4f shell in the core, it uses pslibrary's PAW files with an added f projector. That projector was set by agreement with VASP, so a repeat in VASP isn't wholly independent.", "caveats": ["The learned potential treated Dy as Y. DFT has Dy with its 4f shell in the core, so the edges leave out any 4f levels.", "By our own rule, a cell is partly crystallised if its cations' strongest Bragg peak is over half a perfect crystal's. Glassy ones have 0.15 to 0.4 of it, and some lie between.", "The hybrid's gaps of these glasses can miss those of real films by about 2 eV either way. Silica's is 9.9 eV against a measured 8.9 (Afanas'ev and Stesmans, 2000), and MgO's barriers on GaN are 2.3 eV for holes and 0.1 for electrons, against a measured 1.2 and 2.8 (Supardan and colleagues, 2019)."], "quench_ps": 13.8, "partly_crystallised": false, "strongest_bragg_peak_of_the_cations": 0.241, "barriers_ev": {"electrons": 0.644, "holes": -0.303}, "r2scan_gap_at_one_k_point_ev": 1.264, "largest_force_left_ev_angstrom": 0.222, "structure_from_learned_potential": {"lattice_angstrom": [[9.567, 5.524, 0.0], [-9.567, 5.524, 0.0], [0.0, 0.0, 48.049]], "sites_fractional": [["Ga", 0.0044, 0.5026, 0.5832], ["Ga", 0.1675, 0.8372, 0.5814], ["Ga", 0.0005, 0.0019, 0.5808], ["Ga", 0.197, 0.3467, 0.5834], ["Ga", 0.3385, 0.6706, 0.5813], ["Ga", 0.3377, 0.164, 0.5844], ["Ga", 0.4862, 0.487, 0.585], ["Ga", 0.6663, 0.8302, 0.5849], ["Ga", 0.499, 0.999, 0.5888], ["Ga", 0.675, 0.3401, 0.5871], ["Ga", 0.8348, 0.6658, 0.5844], ["Ga", 0.8372, 0.1671, 0.5772], ["N", 0.169, 0.6685, 0.5695], ["N", 0.3397, 0.0009, 0.5705], ["N", 0.1728, 0.169, 0.5705], ["N", 0.3404, 0.5106, 0.567], ["N", 0.5057, 0.84, 0.5716], ["N", 0.5046, 0.3303, 0.5712], ["N", 0.6613, 0.6591, 0.5726], ["N", 0.8304, 0.9971, 0.5693], ["N", 0.6682, 0.1674, 0.5728], ["N", 0.8384, 0.5016, 0.5703], ["N", 0.9989, 0.8344, 0.5696], ["N", 0.012, 0.3344, 0.5731], ["Ga", 0.1672, 0.667, 0.5293], ["Ga", 0.3351, 0.0007, 0.53], ["Ga", 0.1684, 0.1673, 0.5296], ["Ga", 0.3348, 0.5016, 0.528], ["Ga", 0.5012, 0.8354, 0.5305], ["Ga", 0.5008, 0.3332, 0.5305], ["Ga", 0.6652, 0.6648, 0.5309], ["Ga", 0.8322, 0.9978, 0.5286], ["Ga", 0.6637, 0.1665, 0.5304], ["Ga", 0.8332, 0.4999, 0.53], ["Ga", 0.9995, 0.8324, 0.5292], ["Ga", 0.0035, 0.3354, 0.5296], ["N", 0.0, 0.5, 0.5166], ["N", 0.1667, 0.8333, 0.5166], ["N", 0.0, 0.0, 0.5166], ["N", 0.1667, 0.3333, 0.5166], ["N", 0.3333, 0.6667, 0.5166], ["N", 0.3333, 0.1667, 0.5166], ["N", 0.5, 0.5, 0.5166], ["N", 0.6667, 0.8333, 0.5166], ["N", 0.5, 0.0, 0.5166], ["N", 0.6667, 0.3333, 0.5166], ["N", 0.8333, 0.6667, 0.5166], ["N", 0.8333, 0.1667, 0.5166], ["Ga", 0.0, 0.5, 0.4758], ["Ga", 0.1667, 0.8333, 0.4758], ["Ga", 0.0, 0.0, 0.4758], ["Ga", 0.1667, 0.3333, 0.4758], ["Ga", 0.3333, 0.6667, 0.4758], ["Ga", 0.3333, 0.1667, 0.4758], ["Ga", 0.5, 0.5, 0.4758], ["Ga", 0.6667, 0.8333, 0.4758], ["Ga", 0.5, 0.0, 0.4758], ["Ga", 0.6667, 0.3333, 0.4758], ["Ga", 0.8333, 0.6667, 0.4758], ["Ga", 0.8333, 0.1667, 0.4758], ["N", 0.1667, 0.6667, 0.4625], ["N", 0.3333, 1.0, 0.4625], ["N", 0.1667, 0.1667, 0.4625], ["N", 0.3333, 0.5, 0.4625], ["N", 0.5, 0.8333, 0.4625], ["N", 0.5, 0.3333, 0.4625], ["N", 0.6667, 0.6667, 0.4625], ["N", 0.8333, 1.0, 0.4625], ["N", 0.6667, 0.1667, 0.4625], ["N", 0.8333, 0.5, 0.4625], ["N", 0.0, 0.8333, 0.4625], ["N", 1.0, 0.3333, 0.4625], ["Ga", 0.1667, 0.6667, 0.4218], ["Ga", 0.3333, 1.0, 0.4218], ["Ga", 0.1667, 0.1667, 0.4218], ["Ga", 0.3333, 0.5, 0.4218], ["Ga", 0.5, 0.8333, 0.4218], ["Ga", 0.5, 0.3333, 0.4218], ["Ga", 0.6667, 0.6667, 0.4218], ["Ga", 0.8333, 1.0, 0.4218], ["Ga", 0.6667, 0.1667, 0.4218], ["Ga", 0.8333, 0.5, 0.4218], ["Ga", 0.0, 0.8333, 0.4218], ["Ga", 1.0, 0.3333, 0.4218], ["N", 0.0, 0.5, 0.4085], ["N", 0.1667, 0.8333, 0.4085], ["N", 0.0, 0.0, 0.4085], ["N", 0.1667, 0.3333, 0.4085], ["N", 0.3333, 0.6667, 0.4085], ["N", 0.3333, 0.1667, 0.4085], ["N", 0.5, 0.5, 0.4085], ["N", 0.6667, 0.8333, 0.4085], ["N", 0.5, 0.0, 0.4085], ["N", 0.6667, 0.3333, 0.4085], ["N", 0.8333, 0.6667, 0.4085], ["N", 0.8333, 0.1667, 0.4085], ["Ga", 0.0, 0.5, 0.3677], ["Ga", 0.1667, 0.8333, 0.3677], ["Ga", 0.0, 0.0, 0.3677], ["Ga", 0.1667, 0.3333, 0.3677], ["Ga", 0.3333, 0.6667, 0.3677], ["Ga", 0.3333, 0.1667, 0.3677], ["Ga", 0.5, 0.5, 0.3677], ["Ga", 0.6667, 0.8333, 0.3677], ["Ga", 0.5, 0.0, 0.3677], ["Ga", 0.6667, 0.3333, 0.3677], ["Ga", 0.8333, 0.6667, 0.3677], ["Ga", 0.8333, 0.1667, 0.3677], ["N", 0.1667, 0.6667, 0.3544], ["N", 0.3333, 1.0, 0.3544], ["N", 0.1667, 0.1667, 0.3544], ["N", 0.3333, 0.5, 0.3544], ["N", 0.5, 0.8333, 0.3544], ["N", 0.5, 0.3333, 0.3544], ["N", 0.6667, 0.6667, 0.3544], ["N", 0.8333, 1.0, 0.3544], ["N", 0.6667, 0.1667, 0.3544], ["N", 0.8333, 0.5, 0.3544], ["N", 0.0, 0.8333, 0.3544], ["N", 1.0, 0.3333, 0.3544], ["H", 0.3333, 1.0, 0.3332], ["H", 0.1667, 0.1667, 0.3332], ["H", 0.3333, 0.5, 0.3332], ["H", 0.5, 0.8333, 0.3332], ["H", 0.6667, 0.6667, 0.3332], ["H", 0.6667, 0.1667, 0.3332], ["H", 0.8333, 0.5, 0.3332], ["H", 0.0, 0.8333, 0.3332], ["H", 1.0, 0.3333, 0.3332], ["Ga", 0.998, 0.5083, 0.0006], ["Ga", 0.1771, 0.836, 0.9984], ["Ga", 0.9911, 0.9809, 0.0037], ["Ga", 0.1567, 0.3274, 0.0005], ["Ga", 0.3281, 0.6532, 0.9933], ["Ga", 0.3337, 0.1754, 0.0012], ["Ga", 0.4966, 0.4979, 0.0077], ["Ga", 0.6652, 0.8363, 0.0064], ["Ga", 0.5023, 0.0111, 0.9942], ["Ga", 0.6801, 0.352, 0.0002], ["Ga", 0.8261, 0.6462, 0.0022], ["Ga", 0.8307, 0.1696, 0.9987], ["N", 0.1755, 0.6687, 0.0118], ["N", 0.3383, 0.0073, 0.0115], ["N", 0.1575, 0.1592, 0.0132], ["N", 0.3279, 0.4939, 0.0128], ["N", 0.4951, 0.8345, 0.0088], ["N", 0.5072, 0.3372, 0.0143], ["N", 0.6666, 0.6673, 0.0127], ["N", 0.8322, 0.0022, 0.0141], ["N", 0.665, 0.1725, 0.0104], ["N", 0.8366, 0.4965, 0.0185], ["N", 0.9996, 0.8175, 0.0134], ["N", 0.9956, 0.3354, 0.0128], ["Ga", 0.1675, 0.6668, 0.0532], ["Ga", 0.3342, 0.0003, 0.0533], ["Ga", 0.166, 0.1664, 0.0545], ["Ga", 0.3303, 0.5, 0.0547], ["Ga", 0.4959, 0.8334, 0.0533], ["Ga", 0.5016, 0.3319, 0.0556], ["Ga", 0.6685, 0.6672, 0.056], ["Ga", 0.8347, 0.0025, 0.0554], ["Ga", 0.6661, 0.1672, 0.0531], ["Ga", 0.834, 0.4988, 0.0571], ["Ga", 0.0012, 0.8303, 0.0546], ["Ga", 0.9987, 0.334, 0.0539], ["N", 0.0, 0.5, 0.0674], ["N", 0.1667, 0.8333, 0.0674], ["N", 0.0, 0.0, 0.0674], ["N", 0.1667, 0.3333, 0.0674], ["N", 0.3333, 0.6667, 0.0674], ["N", 0.3333, 0.1667, 0.0674], ["N", 0.5, 0.5, 0.0674], ["N", 0.6667, 0.8333, 0.0674], ["N", 0.5, 0.0, 0.0674], ["N", 0.6667, 0.3333, 0.0674], ["N", 0.8333, 0.6667, 0.0674], ["N", 0.8333, 0.1667, 0.0674], ["Ga", 0.0, 0.5, 0.1081], ["Ga", 0.1667, 0.8333, 0.1081], ["Ga", 0.0, 0.0, 0.1081], ["Ga", 0.1667, 0.3333, 0.1081], ["Ga", 0.3333, 0.6667, 0.1081], ["Ga", 0.3333, 0.1667, 0.1081], ["Ga", 0.5, 0.5, 0.1081], ["Ga", 0.6667, 0.8333, 0.1081], ["Ga", 0.5, 0.0, 0.1081], ["Ga", 0.6667, 0.3333, 0.1081], ["Ga", 0.8333, 0.6667, 0.1081], ["Ga", 0.8333, 0.1667, 0.1081], ["N", 0.1667, 0.6667, 0.1214], ["N", 0.3333, 1.0, 0.1214], ["N", 0.1667, 0.1667, 0.1214], ["N", 0.3333, 0.5, 0.1214], ["N", 0.5, 0.8333, 0.1214], ["N", 0.5, 0.3333, 0.1214], ["N", 0.6667, 0.6667, 0.1214], ["N", 0.8333, 1.0, 0.1214], ["N", 0.6667, 0.1667, 0.1214], ["N", 0.8333, 0.5, 0.1214], ["N", 0.0, 0.8333, 0.1214], ["N", 1.0, 0.3333, 0.1214], ["Ga", 0.1667, 0.6667, 0.1622], ["Ga", 0.3333, 1.0, 0.1622], ["Ga", 0.1667, 0.1667, 0.1622], ["Ga", 0.3333, 0.5, 0.1622], ["Ga", 0.5, 0.8333, 0.1622], ["Ga", 0.5, 0.3333, 0.1622], ["Ga", 0.6667, 0.6667, 0.1622], ["Ga", 0.8333, 1.0, 0.1622], ["Ga", 0.6667, 0.1667, 0.1622], ["Ga", 0.8333, 0.5, 0.1622], ["Ga", 0.0, 0.8333, 0.1622], ["Ga", 1.0, 0.3333, 0.1622], ["N", 0.0, 0.5, 0.1755], ["N", 0.1667, 0.8333, 0.1755], ["N", 0.0, 0.0, 0.1755], ["N", 0.1667, 0.3333, 0.1755], ["N", 0.3333, 0.6667, 0.1755], ["N", 0.3333, 0.1667, 0.1755], ["N", 0.5, 0.5, 0.1755], ["N", 0.6667, 0.8333, 0.1755], ["N", 0.5, 0.0, 0.1755], ["N", 0.6667, 0.3333, 0.1755], ["N", 0.8333, 0.6667, 0.1755], ["N", 0.8333, 0.1667, 0.1755], ["Ga", 0.0, 0.5, 0.2162], ["Ga", 0.1667, 0.8333, 0.2162], ["Ga", 0.0, 0.0, 0.2162], ["Ga", 0.1667, 0.3333, 0.2162], ["Ga", 0.3333, 0.6667, 0.2162], ["Ga", 0.3333, 0.1667, 0.2162], ["Ga", 0.5, 0.5, 0.2162], ["Ga", 0.6667, 0.8333, 0.2162], ["Ga", 0.5, 0.0, 0.2162], ["Ga", 0.6667, 0.3333, 0.2162], ["Ga", 0.8333, 0.6667, 0.2162], ["Ga", 0.8333, 0.1667, 0.2162], ["N", 0.1667, 0.6667, 0.2295], ["N", 0.3333, 1.0, 0.2295], ["N", 0.1667, 0.1667, 0.2295], ["N", 0.3333, 0.5, 0.2295], ["N", 0.5, 0.8333, 0.2295], ["N", 0.5, 0.3333, 0.2295], ["N", 0.6667, 0.6667, 0.2295], ["N", 0.8333, 1.0, 0.2295], ["N", 0.6667, 0.1667, 0.2295], ["N", 0.8333, 0.5, 0.2295], ["N", 0.0, 0.8333, 0.2295], ["N", 1.0, 0.3333, 0.2295], ["H", 0.3333, 1.0, 0.2508], ["H", 0.1667, 0.1667, 0.2508], ["H", 0.3333, 0.5, 0.2508], ["H", 0.5, 0.8333, 0.2508], ["H", 0.6667, 0.6667, 0.2508], ["H", 0.6667, 0.1667, 0.2508], ["H", 0.8333, 0.5, 0.2508], ["H", 0.0, 0.8333, 0.2508], ["H", 1.0, 0.3333, 0.2508], ["Dy", 0.1642, 0.4172, 0.7514], ["O", 0.6864, 0.1285, 0.8716], ["O", 0.9512, 0.2217, 0.8535], ["O", 0.5708, 0.0071, 0.7636], ["Dy", 0.4918, 0.0995, 0.7261], ["Dy", 0.1303, 0.2954, 0.8214], ["N", 0.4525, 0.8421, 0.8258], ["Dy", 0.5999, 0.6308, 0.7051], ["Dy", 0.2194, 0.0367, 0.8301], ["N", 0.3476, 0.3905, 0.616], ["O", 0.1691, 0.1367, 0.9205], ["N", 0.0235, 0.0538, 0.8072], ["O", 0.5068, 0.7196, 0.676], ["Dy", 0.2822, 0.9635, 0.6565], ["Al", 0.9046, 0.9196, 0.8323], ["O", 0.0244, 0.9359, 0.8605], ["O", 0.9878, 0.5784, 0.8496], ["O", 0.1415, 0.0438, 0.6723], ["O", 0.5602, 0.6546, 0.7815], ["Dy", 0.7186, 0.4664, 0.915], ["O", 0.9355, 0.9151, 0.967], ["O", 0.8402, 0.3463, 0.9136], ["N", 0.2858, 0.0125, 0.787], ["N", 0.3521, 0.8717, 0.7223], ["Dy", 0.7088, 0.8002, 0.8914], ["N", 0.8364, 0.7379, 0.6875], ["N", 0.024, 0.6303, 0.7278], ["Dy", 0.294, 0.2449, 0.7004], ["O", 0.8544, 0.687, 0.6224], ["Dy", 0.8142, 0.4145, 0.7247], ["Dy", 0.3066, 0.5658, 0.8789], ["O", 0.1692, 0.6439, 0.9044], ["O", 0.1737, 0.8265, 0.6193], ["O", 0.4757, 0.439, 0.6774], ["N", 0.9348, 0.3773, 0.7602], ["N", 0.2078, 0.6524, 0.7727], ["Dy", 0.065, 0.1401, 0.8818], ["O", 0.5352, 0.8736, 0.905], ["Dy", 0.8721, 0.3608, 0.8695], ["O", 0.3009, 0.9395, 0.9018], ["O", 0.323, 0.6573, 0.62], ["N", 0.9942, 0.8726, 0.7426], ["Dy", 0.0704, 0.7611, 0.8804], ["Dy", 0.4997, 0.3034, 0.6455], ["Al", 0.7715, 0.0839, 0.844], ["O", 0.1269, 0.3154, 0.9617], ["O", 0.6806, 0.8405, 0.6234], ["Al", 0.9189, 0.7124, 0.7191], ["N", 0.2454, 0.3356, 0.7821], ["O", 0.4445, 0.1341, 0.844], ["O", 0.6942, 0.8267, 0.7355], ["O", 0.3651, 0.5803, 0.7281], ["O", 0.3516, 0.2436, 0.9655], ["O", 0.7398, 0.5777, 0.7363], ["Dy", 0.2317, 0.6665, 0.7058], ["Dy", 0.2173, 0.6918, 0.8196], ["Dy", 0.3193, 0.3807, 0.9368], ["Dy", 0.4873, 0.3542, 0.859], ["Dy", 0.8652, 0.8544, 0.6463], ["N", 0.9409, 0.5393, 0.9634], ["Dy", 0.3481, 0.8085, 0.9335], ["O", 0.4898, 0.9889, 0.6279], ["O", 0.7428, 0.1412, 0.8112], ["Dy", 0.1606, 0.1876, 0.6385], ["N", 0.6927, 0.3686, 0.6254], ["O", 0.3201, 0.1277, 0.6236], ["Dy", 0.3445, 0.1027, 0.9324], ["O", 0.1728, 0.3798, 0.904], ["N", 0.0241, 0.1814, 0.7306], ["Dy", 0.4668, 0.4106, 0.7751], ["Dy", 0.95, 0.2489, 0.6889], ["O", 0.9874, 0.0258, 0.6181], ["Dy", 0.572, 0.7203, 0.8278], ["Al", 0.1848, 0.6811, 0.6303], ["Dy", 0.7008, 0.0965, 0.9209], ["O", 0.8199, 0.1436, 0.9604], ["O", 0.8225, 0.0251, 0.6729], ["Dy", 0.8091, 0.1504, 0.7628], ["O", 0.1953, 0.8653, 0.9587], ["N", 0.1668, 0.3406, 0.6713], ["Dy", 0.9643, 0.7511, 0.9483], ["O", 0.222, 0.8528, 0.8473], ["O", 0.5013, 0.0306, 0.9538], ["Dy", 0.866, 0.5266, 0.6485], ["N", 0.7531, 0.9129, 0.85], ["O", 0.4362, 0.1519, 0.6813], ["N", 0.8621, 0.7007, 0.9072], ["N", 0.3972, 0.2433, 0.7397], ["Dy", 0.4466, 0.9597, 0.867], ["O", 0.92, 0.6217, 0.7869], ["O", 0.8602, 0.0366, 0.9091], ["Dy", 0.071, 0.4703, 0.9366], ["Dy", 0.1914, 0.8438, 0.7547], ["Dy", 0.4749, 0.7733, 0.7563], ["Dy", 0.9855, 0.1009, 0.9466], ["Dy", 0.7993, 0.7407, 0.7705], ["O", 0.2466, 0.2421, 0.8518], ["Dy", 0.1454, 0.104, 0.7663], ["O", 0.0277, 0.5288, 0.6218], ["O", 0.5755, 0.4277, 0.8155], ["O", 0.8899, 0.409, 0.6836], ["Dy", 0.8949, 0.9554, 0.7128], ["Dy", 0.6006, 0.9161, 0.6548], ["O", 0.724, 0.1881, 0.7223], ["Al", 0.0145, 0.5637, 0.7662], ["O", 0.8019, 0.7461, 0.8178], ["O", 0.2115, 0.7293, 0.6651], ["N", 0.3079, 0.6081, 0.9544], ["O", 0.7118, 0.4247, 0.8679], ["Dy", 0.8014, 0.5547, 0.8264], ["N", 0.5228, 0.6006, 0.8703], ["O", 0.4814, 0.3226, 0.9116], ["Dy", 0.355, 0.5259, 0.6524], ["N", 0.7947, 0.5259, 0.9658], ["O", 0.2236, 0.515, 0.8385], ["Dy", 0.5054, 0.0473, 0.8036]]}, "structure_after_r2scan": {"lattice_angstrom": [[9.567, 5.524, 0.0], [-9.567, 5.524, 0.0], [0.0, 0.0, 48.049]], "sites_fractional": [["Ga", 0.0019, 0.5009, 0.5828], ["Ga", 0.1668, 0.8379, 0.5828], ["Ga", 0.9982, 0.0048, 0.5821], ["Ga", 0.1944, 0.3445, 0.5848], ["Ga", 0.3365, 0.6698, 0.5819], ["Ga", 0.3324, 0.1596, 0.5853], ["Ga", 0.4826, 0.4862, 0.5858], ["Ga", 0.6651, 0.8292, 0.5856], ["Ga", 0.4982, 0.9984, 0.589], ["Ga", 0.6717, 0.3385, 0.5875], ["Ga", 0.8339, 0.6665, 0.5855], ["Ga", 0.8362, 0.1653, 0.5783], ["N", 0.1674, 0.669, 0.5698], ["N", 0.3381, 0.9997, 0.5708], ["N", 0.1711, 0.1684, 0.5706], ["N", 0.3376, 0.5089, 0.5676], ["N", 0.5041, 0.8383, 0.5717], ["N", 0.4995, 0.3284, 0.5718], ["N", 0.6602, 0.6583, 0.573], ["N", 0.8277, 0.9955, 0.5691], ["N", 0.6676, 0.1671, 0.5728], ["N", 0.836, 0.5017, 0.5707], ["N", 0.9984, 0.8366, 0.5706], ["N", 0.0102, 0.3331, 0.5728], ["Ga", 0.1672, 0.6674, 0.5296], ["Ga", 0.3349, 0.0005, 0.5304], ["Ga", 0.1683, 0.1673, 0.53], ["Ga", 0.3345, 0.5014, 0.5285], ["Ga", 0.5012, 0.8352, 0.5308], ["Ga", 0.4999, 0.3327, 0.531], ["Ga", 0.665, 0.6646, 0.5313], ["Ga", 0.8319, 0.9977, 0.5289], ["Ga", 0.6638, 0.1665, 0.5308], ["Ga", 0.8327, 0.5002, 0.5304], ["Ga", 0.9995, 0.833, 0.53], ["Ga", 0.0034, 0.3349, 0.53], ["N", 0.0, 0.5, 0.5166], ["N", 0.1667, 0.8333, 0.5166], ["N", 0.0, 0.0, 0.5166], ["N", 0.1667, 0.3333, 0.5166], ["N", 0.3333, 0.6667, 0.5166], ["N", 0.3333, 0.1667, 0.5166], ["N", 0.5, 0.5, 0.5166], ["N", 0.6667, 0.8333, 0.5166], ["N", 0.5, 0.0, 0.5166], ["N", 0.6667, 0.3333, 0.5166], ["N", 0.8333, 0.6667, 0.5166], ["N", 0.8333, 0.1667, 0.5166], ["Ga", 0.0, 0.5, 0.4758], ["Ga", 0.1667, 0.8333, 0.4758], ["Ga", 0.0, 0.0, 0.4758], ["Ga", 0.1667, 0.3333, 0.4758], ["Ga", 0.3333, 0.6667, 0.4758], ["Ga", 0.3333, 0.1667, 0.4758], ["Ga", 0.5, 0.5, 0.4758], ["Ga", 0.6667, 0.8333, 0.4758], ["Ga", 0.5, 0.0, 0.4758], ["Ga", 0.6667, 0.3333, 0.4758], ["Ga", 0.8333, 0.6667, 0.4758], ["Ga", 0.8333, 0.1667, 0.4758], ["N", 0.1667, 0.6667, 0.4625], ["N", 0.3333, 1.0, 0.4625], ["N", 0.1667, 0.1667, 0.4625], ["N", 0.3333, 0.5, 0.4625], ["N", 0.5, 0.8333, 0.4625], ["N", 0.5, 0.3333, 0.4625], ["N", 0.6667, 0.6667, 0.4625], ["N", 0.8333, 1.0, 0.4625], ["N", 0.6667, 0.1667, 0.4625], ["N", 0.8333, 0.5, 0.4625], ["N", 0.0, 0.8333, 0.4625], ["N", 1.0, 0.3333, 0.4625], ["Ga", 0.1667, 0.6667, 0.4218], ["Ga", 0.3333, 1.0, 0.4218], ["Ga", 0.1667, 0.1667, 0.4218], ["Ga", 0.3333, 0.5, 0.4218], ["Ga", 0.5, 0.8333, 0.4218], ["Ga", 0.5, 0.3333, 0.4218], ["Ga", 0.6667, 0.6667, 0.4218], ["Ga", 0.8333, 1.0, 0.4218], ["Ga", 0.6667, 0.1667, 0.4218], ["Ga", 0.8333, 0.5, 0.4218], ["Ga", 0.0, 0.8333, 0.4218], ["Ga", 1.0, 0.3333, 0.4218], ["N", 0.0, 0.5, 0.4085], ["N", 0.1667, 0.8333, 0.4085], ["N", 0.0, 0.0, 0.4085], ["N", 0.1667, 0.3333, 0.4085], ["N", 0.3333, 0.6667, 0.4085], ["N", 0.3333, 0.1667, 0.4085], ["N", 0.5, 0.5, 0.4085], ["N", 0.6667, 0.8333, 0.4085], ["N", 0.5, 0.0, 0.4085], ["N", 0.6667, 0.3333, 0.4085], ["N", 0.8333, 0.6667, 0.4085], ["N", 0.8333, 0.1667, 0.4085], ["Ga", 0.0, 0.5, 0.3677], ["Ga", 0.1667, 0.8333, 0.3677], ["Ga", 0.0, 0.0, 0.3677], ["Ga", 0.1667, 0.3333, 0.3677], ["Ga", 0.3333, 0.6667, 0.3677], ["Ga", 0.3333, 0.1667, 0.3677], ["Ga", 0.5, 0.5, 0.3677], ["Ga", 0.6667, 0.8333, 0.3677], ["Ga", 0.5, 0.0, 0.3677], ["Ga", 0.6667, 0.3333, 0.3677], ["Ga", 0.8333, 0.6667, 0.3677], ["Ga", 0.8333, 0.1667, 0.3677], ["N", 0.1667, 0.6667, 0.3544], ["N", 0.3333, 1.0, 0.3544], ["N", 0.1667, 0.1667, 0.3544], ["N", 0.3333, 0.5, 0.3544], ["N", 0.5, 0.8333, 0.3544], ["N", 0.5, 0.3333, 0.3544], ["N", 0.6667, 0.6667, 0.3544], ["N", 0.8333, 1.0, 0.3544], ["N", 0.6667, 0.1667, 0.3544], ["N", 0.8333, 0.5, 0.3544], ["N", 0.0, 0.8333, 0.3544], ["N", 1.0, 0.3333, 0.3544], ["H", 0.3333, 1.0, 0.3332], ["H", 0.1667, 0.1667, 0.3332], ["H", 0.3333, 0.5, 0.3332], ["H", 0.5, 0.8333, 0.3332], ["H", 0.6667, 0.6667, 0.3332], ["H", 0.6667, 0.1667, 0.3332], ["H", 0.8333, 0.5, 0.3332], ["H", 0.0, 0.8333, 0.3332], ["H", 1.0, 0.3333, 0.3332], ["Ga", 0.9959, 0.509, 0.0008], ["Ga", 0.1759, 0.8364, 0.9981], ["Ga", 0.9896, 0.9814, 0.0036], ["Ga", 0.1591, 0.3302, 0.0007], ["Ga", 0.3236, 0.649, 0.9944], ["Ga", 0.3331, 0.1757, 0.0012], ["Ga", 0.4965, 0.4993, 0.9921], ["Ga", 0.6646, 0.8335, 0.0055], ["Ga", 0.501, 0.0092, 0.9944], ["Ga", 0.6746, 0.3516, 0.9999], ["Ga", 0.8198, 0.6466, 0.002], ["Ga", 0.83, 0.1699, 0.9985], ["N", 0.1724, 0.6702, 0.0124], ["N", 0.3368, 0.006, 0.0117], ["N", 0.1555, 0.1586, 0.0135], ["N", 0.329, 0.4935, 0.0127], ["N", 0.4947, 0.834, 0.0092], ["N", 0.5038, 0.339, 0.0131], ["N", 0.6628, 0.6656, 0.0131], ["N", 0.8301, 0.0021, 0.0141], ["N", 0.6642, 0.1722, 0.0105], ["N", 0.8337, 0.497, 0.0182], ["N", 0.9991, 0.8182, 0.0133], ["N", 0.9945, 0.3358, 0.0128], ["Ga", 0.1679, 0.6671, 0.053], ["Ga", 0.3341, 0.0009, 0.0529], ["Ga", 0.1661, 0.1669, 0.0542], ["Ga", 0.3338, 0.4999, 0.0527], ["Ga", 0.4957, 0.8329, 0.0527], ["Ga", 0.5015, 0.3354, 0.0534], ["Ga", 0.6651, 0.6639, 0.0541], ["Ga", 0.8339, 0.0022, 0.0549], ["Ga", 0.6658, 0.1679, 0.0526], ["Ga", 0.8336, 0.4989, 0.0566], ["Ga", 0.0005, 0.8296, 0.0541], ["Ga", 0.9995, 0.3343, 0.0535], ["N", 0.0, 0.5, 0.0674], ["N", 0.1667, 0.8333, 0.0674], ["N", 0.0, 0.0, 0.0674], ["N", 0.1667, 0.3333, 0.0674], ["N", 0.3333, 0.6667, 0.0674], ["N", 0.3333, 0.1667, 0.0674], ["N", 0.5, 0.5, 0.0674], ["N", 0.6667, 0.8333, 0.0674], ["N", 0.5, 0.0, 0.0674], ["N", 0.6667, 0.3333, 0.0674], ["N", 0.8333, 0.6667, 0.0674], ["N", 0.8333, 0.1667, 0.0674], ["Ga", 0.0, 0.5, 0.1081], ["Ga", 0.1667, 0.8333, 0.1081], ["Ga", 0.0, 0.0, 0.1081], ["Ga", 0.1667, 0.3333, 0.1081], ["Ga", 0.3333, 0.6667, 0.1081], ["Ga", 0.3333, 0.1667, 0.1081], ["Ga", 0.5, 0.5, 0.1081], ["Ga", 0.6667, 0.8333, 0.1081], ["Ga", 0.5, 0.0, 0.1081], ["Ga", 0.6667, 0.3333, 0.1081], ["Ga", 0.8333, 0.6667, 0.1081], ["Ga", 0.8333, 0.1667, 0.1081], ["N", 0.1667, 0.6667, 0.1214], ["N", 0.3333, 1.0, 0.1214], ["N", 0.1667, 0.1667, 0.1214], ["N", 0.3333, 0.5, 0.1214], ["N", 0.5, 0.8333, 0.1214], ["N", 0.5, 0.3333, 0.1214], ["N", 0.6667, 0.6667, 0.1214], ["N", 0.8333, 1.0, 0.1214], ["N", 0.6667, 0.1667, 0.1214], ["N", 0.8333, 0.5, 0.1214], ["N", 0.0, 0.8333, 0.1214], ["N", 1.0, 0.3333, 0.1214], ["Ga", 0.1667, 0.6667, 0.1622], ["Ga", 0.3333, 1.0, 0.1622], ["Ga", 0.1667, 0.1667, 0.1622], ["Ga", 0.3333, 0.5, 0.1622], ["Ga", 0.5, 0.8333, 0.1622], ["Ga", 0.5, 0.3333, 0.1622], ["Ga", 0.6667, 0.6667, 0.1622], ["Ga", 0.8333, 1.0, 0.1622], ["Ga", 0.6667, 0.1667, 0.1622], ["Ga", 0.8333, 0.5, 0.1622], ["Ga", 0.0, 0.8333, 0.1622], ["Ga", 1.0, 0.3333, 0.1622], ["N", 0.0, 0.5, 0.1755], ["N", 0.1667, 0.8333, 0.1755], ["N", 0.0, 0.0, 0.1755], ["N", 0.1667, 0.3333, 0.1755], ["N", 0.3333, 0.6667, 0.1755], ["N", 0.3333, 0.1667, 0.1755], ["N", 0.5, 0.5, 0.1755], ["N", 0.6667, 0.8333, 0.1755], ["N", 0.5, 0.0, 0.1755], ["N", 0.6667, 0.3333, 0.1755], ["N", 0.8333, 0.6667, 0.1755], ["N", 0.8333, 0.1667, 0.1755], ["Ga", 0.0, 0.5, 0.2162], ["Ga", 0.1667, 0.8333, 0.2162], ["Ga", 0.0, 0.0, 0.2162], ["Ga", 0.1667, 0.3333, 0.2162], ["Ga", 0.3333, 0.6667, 0.2162], ["Ga", 0.3333, 0.1667, 0.2162], ["Ga", 0.5, 0.5, 0.2162], ["Ga", 0.6667, 0.8333, 0.2162], ["Ga", 0.5, 0.0, 0.2162], ["Ga", 0.6667, 0.3333, 0.2162], ["Ga", 0.8333, 0.6667, 0.2162], ["Ga", 0.8333, 0.1667, 0.2162], ["N", 0.1667, 0.6667, 0.2295], ["N", 0.3333, 1.0, 0.2295], ["N", 0.1667, 0.1667, 0.2295], ["N", 0.3333, 0.5, 0.2295], ["N", 0.5, 0.8333, 0.2295], ["N", 0.5, 0.3333, 0.2295], ["N", 0.6667, 0.6667, 0.2295], ["N", 0.8333, 1.0, 0.2295], ["N", 0.6667, 0.1667, 0.2295], ["N", 0.8333, 0.5, 0.2295], ["N", 0.0, 0.8333, 0.2295], ["N", 1.0, 0.3333, 0.2295], ["H", 0.3333, 1.0, 0.2508], ["H", 0.1667, 0.1667, 0.2508], ["H", 0.3333, 0.5, 0.2508], ["H", 0.5, 0.8333, 0.2508], ["H", 0.6667, 0.6667, 0.2508], ["H", 0.6667, 0.1667, 0.2508], ["H", 0.8333, 0.5, 0.2508], ["H", 0.0, 0.8333, 0.2508], ["H", 1.0, 0.3333, 0.2508], ["Dy", 0.1472, 0.4148, 0.7508], ["O", 0.6736, 0.1262, 0.8711], ["O", 0.9385, 0.22, 0.8527], ["O", 0.5389, 0.9955, 0.7615], ["Dy", 0.4849, 0.1038, 0.7257], ["Dy", 0.1172, 0.2926, 0.821], ["N", 0.4385, 0.8345, 0.8224], ["Dy", 0.5883, 0.636, 0.7069], ["Dy", 0.2071, 0.0326, 0.8294], ["N", 0.3421, 0.3909, 0.6175], ["O", 0.1483, 0.1046, 0.918], ["N", 0.9995, 0.0453, 0.8075], ["O", 0.4924, 0.7227, 0.6775], ["Dy", 0.2642, 0.9498, 0.6617], ["Al", 0.8874, 0.9117, 0.8333], ["O", 0.013, 0.9296, 0.8597], ["O", 0.977, 0.5753, 0.8503], ["O", 0.0954, 0.9959, 0.6676], ["O", 0.5476, 0.6471, 0.7834], ["Dy", 0.7077, 0.4656, 0.9154], ["O", 0.9311, 0.9154, 0.9672], ["O", 0.8259, 0.3439, 0.9139], ["N", 0.2736, 0.0268, 0.7847], ["N", 0.3075, 0.8929, 0.7135], ["Dy", 0.6933, 0.8004, 0.8925], ["N", 0.8148, 0.7441, 0.6893], ["N", 0.0054, 0.6319, 0.7278], ["Dy", 0.3251, 0.2789, 0.7035], ["O", 0.8571, 0.6886, 0.6234], ["Dy", 0.7864, 0.4144, 0.7258], ["Dy", 0.2837, 0.5449, 0.8789], ["O", 0.166, 0.6344, 0.9034], ["O", 0.1748, 0.8265, 0.6206], ["O", 0.4753, 0.4518, 0.6772], ["N", 0.9167, 0.3805, 0.7611], ["N", 0.1992, 0.6586, 0.7703], ["Dy", 0.0507, 0.1317, 0.8813], ["O", 0.5351, 0.8747, 0.9057], ["Dy", 0.8583, 0.3575, 0.8701], ["O", 0.2923, 0.9255, 0.9004], ["O", 0.3179, 0.656, 0.6204], ["N", 0.9813, 0.8784, 0.7433], ["Dy", 0.065, 0.7585, 0.8803], ["Dy", 0.4855, 0.3076, 0.644], ["Al", 0.7599, 0.0828, 0.8435], ["O", 0.1287, 0.3127, 0.9621], ["O", 0.6811, 0.8375, 0.6238], ["Al", 0.9028, 0.7166, 0.7197], ["N", 0.231, 0.3307, 0.7804], ["O", 0.4295, 0.1266, 0.8439], ["O", 0.6813, 0.8308, 0.7389], ["O", 0.356, 0.5808, 0.73], ["O", 0.3272, 0.2172, 0.9644], ["O", 0.7341, 0.5917, 0.7384], ["Dy", 0.2154, 0.6719, 0.7074], ["Dy", 0.2006, 0.6845, 0.8185], ["Dy", 0.3285, 0.3835, 0.9389], ["Dy", 0.4758, 0.3461, 0.8593], ["Dy", 0.8735, 0.8591, 0.6479], ["N", 0.9398, 0.5357, 0.9634], ["Dy", 0.3433, 0.8048, 0.9332], ["O", 0.4929, 0.9885, 0.6276], ["O", 0.7224, 0.1309, 0.8104], ["Dy", 0.1522, 0.179, 0.6419], ["N", 0.6829, 0.3628, 0.6259], ["O", 0.3108, 0.124, 0.6243], ["Dy", 0.3308, 0.0931, 0.9303], ["O", 0.1606, 0.363, 0.9051], ["N", 0.9908, 0.1775, 0.7338], ["Dy", 0.4594, 0.4107, 0.7765], ["Dy", 0.9355, 0.2503, 0.6907], ["O", 0.9771, 0.0446, 0.6182], ["Dy", 0.5578, 0.7133, 0.8294], ["Al", 0.1766, 0.6757, 0.6302], ["Dy", 0.6955, 0.0978, 0.9214], ["O", 0.8217, 0.1476, 0.9603], ["O", 0.8148, 0.0323, 0.6737], ["Dy", 0.7931, 0.1511, 0.7614], ["O", 0.1917, 0.8616, 0.9585], ["N", 0.1604, 0.3352, 0.6748], ["Dy", 0.9591, 0.7485, 0.9484], ["O", 0.2122, 0.8491, 0.8458], ["O", 0.4978, 0.023, 0.9543], ["Dy", 0.8606, 0.5189, 0.6483], ["N", 0.7382, 0.9104, 0.8509], ["O", 0.4069, 0.1626, 0.6808], ["N", 0.8557, 0.697, 0.9076], ["N", 0.4676, 0.2974, 0.7372], ["Dy", 0.438, 0.9535, 0.8659], ["O", 0.9204, 0.6329, 0.7881], ["O", 0.8516, 0.037, 0.9091], ["Dy", 0.0703, 0.4657, 0.9374], ["Dy", 0.1782, 0.8529, 0.753], ["Dy", 0.4603, 0.7603, 0.7609], ["Dy", 0.9864, 0.1011, 0.9458], ["Dy", 0.7907, 0.7466, 0.772], ["O", 0.2335, 0.2388, 0.8506], ["Dy", 0.1102, 0.095, 0.7677], ["O", 0.0207, 0.5219, 0.6213], ["O", 0.5644, 0.4234, 0.8167], ["O", 0.8699, 0.407, 0.6851], ["Dy", 0.872, 0.955, 0.714], ["Dy", 0.5991, 0.9141, 0.6543], ["O", 0.7121, 0.1875, 0.722], ["Al", 0.0026, 0.5694, 0.7652], ["O", 0.7844, 0.7388, 0.8195], ["O", 0.1825, 0.7022, 0.6655], ["N", 0.2881, 0.6076, 0.9559], ["O", 0.6994, 0.4208, 0.8683], ["Dy", 0.7919, 0.5512, 0.8266], ["N", 0.5082, 0.5983, 0.8716], ["O", 0.4664, 0.3144, 0.9112], ["Dy", 0.3406, 0.5257, 0.6545], ["N", 0.7984, 0.5216, 0.9653], ["O", 0.2106, 0.5103, 0.8374], ["Dy", 0.4907, 0.0437, 0.8022]]}, "definitions": "The barrier for holes is the channel's valence edge less the insulator's, and that for electrons is the insulator's conduction edge less the channel's. By our own rule, the glass's valence edge passes over one filled level for every 20 anions, which in oxides usually puts it 0.2 to 0.7 eV under the highest, and with nitrogen can put it further. Its conduction edge passes over up to as many empty levels that are spread over fewer than ten atoms.", "run_times": ["r²SCAN and HSE06 on the channel's crystal in our DFT code (4 atoms): 11 s on 16 vCPUs (Intel Xeon).", "melt, quench and vibrations of the glass with PET-MAD, 6 runs (99 atoms): 1,153 to 1,555 s each on 4 vCPUs (AMD EPYC).", "r²SCAN relaxation of the glass in our DFT code, 6 runs (99 atoms): 160 to 822 s each on 16 vCPUs (Intel Xeon).", "levels of the glass in our DFT code, once with HSE06 and twice with dielectric-dependent PBE0, 6 runs (99 atoms): 350 to 639 s each on 16 vCPUs (Intel Xeon).", "melt and quench of the insulator on the channel with PET-MAD, 10 runs (284 atoms): 993 to 1,616 s each on 16 vCPUs (AMD EPYC, Intel Xeon).", "r²SCAN relaxation of the stack in our DFT code, 10 runs (374 atoms): 540 to 2,486 s each on 16 vCPUs (Intel Xeon)."]}